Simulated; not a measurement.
{"formula": "MgCd2ZnSe4", "space_group": "I-4", "property": "point defect", "of": {"defect": "Cd on Zn's site"}, "method": {"name": "HSE06 supercell at one k-point, with the atoms held where r²SCAN+rVV10 left them after a search in PBEsol, and corrected for its size", "program": "VASP 6.6.1, with our DFT code for the band gap and the permittivities, and pydefect 0.10.1 for the correction", "known_error": "This sort of defect wasn't checked systematically, but donors' levels deeper than 0.1 eV were 0.3 eV from measured ones on average, and anion vacancies' 0.5 eV."}, "notes": ["Charges from +2 to −2 were calculated, in a supercell of 48 atoms whose images lie 11.1 Å apart. There, at one mean-value k-point, away from Γ, VASP relaxed 13 defect structures with PBEsol, and then, with r²SCAN+rVV10, the best at each charge that the defect held. A relaxation stops, often at its first step in the second functional, once it is predicted to gain under 4 meV more in the first or 8 meV in the second, and that gain is counted. One that runs out of steps may have up to 50 meV left. The size correction (after Kumagai and Oba) uses a static permittivity of 8.8.", "VASP then ran HSE06 on one of the defect's structures and on the perfect cell, with the atoms held. Those are the states that were stable in r²SCAN or might become so, and the hybrid hasn't tested any other charge. The valence-band top is the perfect cell's highest level, moved by r²SCAN's step from its k-point to the true top, and the gap of 2.2 eV is HSE06's by our DFT code.", "An electron that might trap itself beside it wasn't sought. Only the nearest neighbours are listed, so longer bonds may be left out.", "The remaining notes are on the crystal's structure and ground state.", "The gap in r²SCAN+rVV10 is typically 20 to 30% too narrow, by our tests."], "values": {"host_band_gap_eV": 2.23, "stable_charges": [0], "transition_levels": []}, "structure": {"cell": {"a": 5.946, "c": 11.843}, "sites": [["Mg", "2a", 0, 0, 0], ["Cd", "2b", 0, 0, 0.5], ["Cd", "2c", 0, 0.5, 0.25], ["Zn", "2d", 0, 0.5, 0.75], ["Se", "8g", 0.2299, 0.2579, 0.8716]], "relaxed_in": "r²SCAN+rVV10", "starting_structure": "a calculated one from the Open Quantum Materials Database"}, "ground_state": {"method": "r²SCAN+rVV10", "program": "our DFT code", "energy_above_hull_meV_per_atom": 12, "magnetic_order": "none"}, "notes_on_the_results": {"notes": ["The defect is neutral at every Fermi level, with no level found in the gap. No positive state was found to be stable in the gap. No negative state was found to be stable in the gap.", "Counting from the valence-band top, the study from r²SCAN+rVV10's energies, in the same gap, has no level in the gap.", "At a charge of 0, it has 4 Se at 2.61 Å, where Zn had 4 Se at 2.45 Å."]}, "run_times": {"this_property": ["Our DFT code, r²SCAN single point, 2 runs (8 atoms): 6 s (4×4×4 k-mesh) and 14 s (200 k-points) on 4 vCPUs.", "Our DFT code, r²SCAN single point with band energies, 3 runs (8 atoms): from 11 s (4×4×4 k-mesh, bands at 62 k-points) to 14 s (5×5×5 k-mesh, bands at 4 k-points) on 4 vCPUs, summing to 39 s.", "Our DFT code, HSE06 single point (8 atoms, 4×4×4 k-mesh): 39 s on 16 vCPUs (AMD EPYC).", "Our DFT code, r²SCAN DFPT Γ-point phonons, permittivity and Born charges with their ground state (8 atoms, 75 k-points, further k-points of its own for the field's response): 43 s on 16 vCPUs (AMD EPYC).", "pydefect, finite-size charge corrections, 13 runs: 2 to 3 s each on 4 vCPUs, summing to 29 s.", "Its runs, timed or not, include those on the perfect crystal, and the semilocal search for the defect's structures."]}}